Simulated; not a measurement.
{"property": "adsorption energy", "adsorbate": "SF6", "adsorbate_name": "sulfur hexafluoride", "adsorbate_formula": "F6S", "surface": "TiN(111), with a full layer of O in the places of the next N, and H on one O in three", "series": ["Adsorption of fluorinating gases on TiN(111), with a full layer of O in the places of the next N, and H on one O in three, changing the gas", "Adsorption of the compounds MF6 on TiN(111), with a full layer of O in the places of the next N, and H on one O in three, changing the central atom M", "Adsorption of SF6 on the metals, nitrides and oxides that meet in selective deposition, changing the surface", "Adsorption of SF6 on TiN(111), changing how the surface is ended"], "definition": "The energy of the slab with one adsorbate, less those of the relaxed clean slab and the free adsorbate, so that a negative one means binding. It has no zero-point, thermal or spin–orbit term.", "method": "Plane-wave PAW DFT in our DFT code, with a dipole correction and Gaussian smearing of 0.2 eV, extrapolated to none. r²SCAN+rVV10 relaxed the slabs at a cutoff of 570 eV with a shifted 2×2 mesh, and their energies are single points with a shifted 3×3 mesh. rev-vdW-DF2 and vdW-DF2 each relaxed the lowest structure and its references again, with no search of its own (so a looser form may be lower in it) and with the slab scaled to its own lattice, at 510 eV (570 for vdW-DF2). VASP 6.6.1 repeated the main single points at 600 eV, from two starts of the spins and with a free moment. Its slabs had real-space projectors, and each of their starts began with a rough run in RPBE. The free adsorbate is in a box, at Γ with 0.01 eV of smearing. Our DFT code's cutoffs are the middle of a smooth edge, and its single points have its search for lower electronic states. The slab's runs have no spin.", "slab": "The slab was cut from the bulk crystal, with 7 atomic layers, of which 4 are Ti. The lowest 3 are held at the bulk's places. A held layer of O covers its back. Its cell has 48 Ti, 36 N, 24 O and 4 H, and one adsorbate on one side, which is 1.08 per nm².", "search": "The learned potential PET-MAD with D3 and another learned potential proposed poses from 240 starts and 48 further moves. DFT took a few steps in 13 trials, and went on to relax 7. The search was for the whole molecule, and didn't look for its reactions, whose products may lie much lower. Starts were put in contact, so a barrier may lie between the gas and a structure here.", "known_errors": "This sort of face wasn't checked against measurements. On others r²SCAN+rVV10 mostly bound small adsorbates too strongly, with mean errors of 23% for atoms, radicals and CO on bare metals, 31% for other molecules there and 41% on bare conducting compounds. Against the RPA on its own structures, on Cu, Ru, Mo and TiN, r²SCAN+rVV10 bound molecules more strongly by 0.42 eV on average (44%, in 38 cases), and atoms and radicals by 0.45 eV (12%, in 17). rev-vdW-DF2 did so by 21% and 13%. In 70 random cases, two searches that were at least as thorough as this one differed by over 0.05 eV in five (by up to 1.2 eV, or about 50%), and in a sixth only one of them found a minimum with the molecule whole. So a lower structure is missed in a few per cent or more. In 25 cases, 1.3 to 2 times the area moved the energy by 0.02 eV on average (1%), and 0.19 at most. On ten metallic faces two more held layers moved CO's and O's energies by 0.06 eV on average (2%), and by 0.13 at most.", "notes": ["The full, ordered layer is an idealised ending."], "adsorption_energy_eV": {"r²SCAN+rVV10": -0.3, "rev-vdW-DF2": -0.22, "vdW-DF2": null, "r²SCAN+rVV10 in VASP": -0.31}, "why_null": {"vdW-DF2": "It didn't keep this form in that functional. It is split into F3S (with no bond to the surface) and 3 × HF (with H from the slab, with no bond to the surface). Within the adsorbate 3 S–F bonds opened. Within the slab 3 O–H bonds opened."}, "agreement": "The 2 functionals agree on the sign. They span 0.08 eV, or 27% of r²SCAN+rVV10's value.", "lower_product_from_another_start": {"about": "So in r²SCAN+rVV10 the whole adsorbate is at best metastable. The barrier to this wasn't calculated and may be high, and other products may lie lower.", "binding": "It is split into F4S (with no bond to the surface) and 2 × F (bonded to the surface's Ti). Within the adsorbate 2 S–F bonds opened. Within the slab 3 Ti–N bonds opened.", "energy_from_the_same_zero_eV": {"r²SCAN+rVV10": -3.95, "rev-vdW-DF2": -4.01, "vdW-DF2": -5.91}}, "in_r²SCAN+rVV10": {"geometry": {"about": "A bond here is a distance within 0.4 Å of the sum of two covalent radii, or 0.3 Å with H.", "binding": "No atom of it is within bonding distance of the surface, and it has no ordinary hydrogen bond.", "pair_that_comes_nearest_to_a_bond_ang": {"adsorbate F to surface H": 2.48}, "height_of_its_lowest_F_over_the_outermost_O_ang": 2.58, "its_most_changed_bonds_free_and_adsorbed_ang": {"S–F": [[1.574, 1.573], [1.574, 1.575], [1.574, 1.575], [1.574, 1.575]]}, "largest_move_in_the_slab_but_for_H_ang": {"O": 0.01}, "shortest_distance_to_its_periodic_images_ang": 7.97}, "parts_of_the_energy_eV": {"straining_the_slab": 0.0, "straining_the_adsorbate": 0.0, "joining_the_two_in_those_shapes": -0.3}, "rVV10's_term_within_the_whole_eV": -0.22, "bader_charges_e": {"net_on_the_adsorbate's_atoms": -0.02}, "dipole_of_the_free_adsorbate_debye": 0.0, "work_function_clean_and_covered_eV": [3.53, 3.57], "structure": {"about": "In Å, from the slab's nearest atom, with z along the outward normal.", "cell_ang": [[10.347, 0.0, 0.0], [-5.174, 8.961, 0.0], [0.0, 0.0, 31.0]], "adsorbate": ["S -2.57 1.49 2.45", "F -1.29 1.45 1.54", "F -3.19 2.62 1.55", "F -1.89 2.58 3.36", "F -3.25 0.39 1.55", "F -1.96 0.35 3.36", "F -3.85 1.52 3.37"], "nearest_atoms_of_the_slab": ["H 0.00 0.00 0.00", "H -5.17 0.01 0.00", "H -2.58 4.48 0.00", "O -2.58 1.50 -1.09", "O 0.00 0.01 -0.96", "O -5.17 0.01 -0.96", "O -2.58 4.49 -0.96", "O -2.58 -1.48 -1.07", "O 0.00 2.99 -1.07", "O -5.17 2.99 -1.07"]}}, "as_the_other_functionals_relaxed_it": {"rev-vdW-DF2": {"lattice_longer_by_percent": 0.1, "distance_from_its_F_to_H_ang": 2.44}}, "orbital_levels_from_the_vacuum_eV": {"about": "An empty level within 1.2 eV of the vacuum is left out.", "r²SCAN+rVV10": {"free_adsorbate": {"highest_filled": -10.69, "lowest_empty": -2.46}}}, "runs_below": "They are those on the slab with its adsorbate, and any that ran out of memory. The references' had like inputs, and are left out with their warnings. The first steps were stopped after six on purpose, which our DFT code can call a failure.", "run_times": ["relaxations with a learned potential, and not DFT (119 atoms): 45 s on one shared H100.", "search for poses with the learned potential PET-MAD-S 1.6.0 and D3 (119 atoms): 871 s on 16 vCPUs (Intel Xeon).", "r²SCAN+rVV10 first steps from several poses in our DFT code, 4 runs (119 atoms): 840 to 2,419 s each on 8 vCPUs (Intel Xeon).", "r²SCAN+rVV10 relaxation in our DFT code, 7 runs (119 atoms): 84 to 861 s each on 8 vCPUs (AMD EPYC, Intel Xeon).", "run in our DFT code that needed more memory, 2 runs: 444 to 660 s each on 8 vCPUs (AMD EPYC).", "r²SCAN+rVV10 single point in our DFT code (119 atoms): 324 s on 16 vCPUs (AMD EPYC).", "r²SCAN+rVV10 single point in our DFT code, 3 runs (119 atoms): 519 to 811 s each on 8 vCPUs (AMD EPYC, Intel Xeon).", "rev-vdW-DF2 relaxation in our DFT code, 2 runs (119 atoms): 250 to 511 s each on 8 vCPUs (AMD EPYC).", "rev-vdW-DF2 single point in our DFT code, 2 runs (119 atoms): 145 to 382 s each on 8 vCPUs (AMD EPYC, Intel Xeon).", "vdW-DF2 relaxation in our DFT code, 2 runs (119 atoms): 463 to 1,018 s each on 8 vCPUs (AMD EPYC, Intel Xeon).", "vdW-DF2 single point in our DFT code, 2 runs (119 atoms): 117 to 217 s each on 16 vCPUs (Intel Xeon)."]}